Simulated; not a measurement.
{"material": "amorphous SiO₂/largely crystalline HfO₂ with an oxide layer of 50% Ti and 50% U", "family": "dipole layers between amorphous silica and largely crystalline hafnia", "design": {"dopant": "U", "codopant": "Ti", "share": 50}, "added_cations_1e14_per_cm2": {"Ti": 3.63, "U": 3.63}, "method": "Learned potentials made this structure. NEP89 quenched the two films, and PET-MAD relaxed them, and then, with every mass set to 25 u, melted the middle of the stack at 5000 K, held it at 3200 K for 4.5 ps, cooled it to 1400 K in 9 ps and then to 100 K, and relaxed it. r²SCAN at 500 eV (PAW, Γ point, dipole correction) then relaxed it for up to 12 steps, towards 0.12 eV/Å. Atoms tagged 0 stayed where the potentials put them, and those tagged 2 moved as one body. The undoped stacks' and crystalline oxides' values were calculated beforehand in the DFT code, with the same PAW files. A threshold shift is the vacuum step of a blank, which is the same stack with a layer of HfO₂, less this stack's.", "check_against_measurements": "This method missed its check: for six elements, differences between mean shifts were 0.32 V off, where 0.25 was allowed and predicting no change gives 0.44. That supports a large change's direction, and not its size. The other quantities are unchecked. Measured with Ti alone, in other stacks: about +0.25 V for 1 nm of its oxide (Maeng et al., Applied Physics Letters 96, 082905, 2010). No measured shift was compared for U.", "limits": "There is no silicon channel, gate metal or fixed charge, and the layer was put at the interface by hand. The potentials have no explicit long-range electrostatics. PET-MAD's energies favour large dipoles more than r²SCAN's do, so it probably exaggerates differences between layers. The slab's free faces can set its gap. The melt's height is fixed by an assumed volume for each oxide, which the added thickness mostly repeats.", "note": "This is one small glass. Its step scatters from glass to glass by 0.6 to 1.2 V, depending on the layer, so only the mean of many is a prediction. A state's shares are as the DFT code divides it among the atoms, and another division would give other shares.", "zero_of_the_shifts": "The blank only adds HfO₂ to HfO₂, which should shift nothing, yet its vacuum step lies 0.26 ± 0.05 V from that of the stack with no layer, for an unknown cause. So the zero of these shifts is unsure by about that much, and those from the blank were mostly more negative than the measured ones. This layer's mean shift is negative from the blank and positive from the stack with no layer, so the calculation doesn't show which way it moves a threshold.", "threshold_shift_of_all_cells_V": {"mean": -0.193, "standard_error": 0.068, "cells": 116, "mean_from_the_stack_with_no_layer": 0.072}, "left_out_of_the_mean_because": "the gap was under 0.2 eV", "r2SCAN": {"vacuum_step_hafnia_less_silica_eV": -0.731, "slab_gap_eV": 0.001, "highest_filled_state_shares": {"O": 0.07, "Si": 0.0, "Hf": 0.0, "U": 0.92, "Ti": 0.0}, "lowest_empty_state_shares": {"O": 0.08, "Si": 0.0, "Hf": 0.0, "U": 0.92, "Ti": 0.0}, "threshold_shift_V": -0.657, "largest_force_left_eV_per_angstrom": 0.107, "dopants": {"Ti": {"effective_coordination_number": 4.35, "oxygen_bond_angstrom": 1.859, "share_of_its_oxygens_on_Si": 0.25, "share_of_its_oxygens_on_Hf": 0.75}, "U": {"effective_coordination_number": 3.6, "oxygen_bond_angstrom": 2.002, "share_of_its_oxygens_on_Si": 0.19, "share_of_its_oxygens_on_Hf": 0.5}}, "Si_O_Si_bridges": 41, "oxygens_on_one_Si": 14, "O_O_bonds": 1}, "structure_from_the_learned_potentials": {"cell_angstrom": [10.5, 10.5, 30.0], "elements": "O O O Si O O Si Si O O O O O O Si O O Si Si O O O Si O O Si Si Si Si O O O Si Si O O O O O O O O O Si O Si O O O O O O Si Si Si O Si O Si O Si O O Si O Si Si O O O O O O O Hf O O O Hf O O O Hf O O O O Hf Hf Hf O Hf Hf Hf O Hf Hf O Hf O Hf Hf O O O Hf Hf O O O O O Hf O O O Hf O O O Hf Hf O Hf O Hf Hf O O O O O O O O O Hf O O O O O O O O O U O O O O Ti O Ti O O O O O O O O U O Ti O U O O U Ti O", "tags": "0010101110110011100001100000111101010111100011001100110001111111000011002121222112111212221121211121112122122111121222122221211111122211222212121111111111111111111111111111", "positions_angstrom": [[1.993, 1.491, 9.019], [4.124, 2.274, 7.622], [7.087, 0.717, 15.058], [9.264, 4.665, 6.098], [8.292, 9.637, 10.5], [5.684, 2.677, 5.591], [4.559, 9.932, 9.746], [4.182, 4.151, 11.154], [8.159, 1.687, 10.012], [8.797, 4.752, 7.653], [6.705, 8.774, 12.475], [1.189, 5.766, 9.842], [2.145, 7.383, 8.082], [10.11, 0.345, 8.775], [6.791, 5.572, 10.745], [4.756, 1.436, 13.816], [3.629, 3.604, 9.759], [0.971, 0.713, 8.012], [4.201, 2.12, 6.017], [4.209, 0.537, 5.654], [8.827, 8.846, 6.108], [6.068, 6.498, 14.014], [8.597, 0.217, 9.312], [0.707, 1.694, 6.729], [6.186, 9.282, 6.087], [2.077, 8.446, 6.85], [9.853, 7.606, 6.418], [4.667, 9.713, 6.475], [5.322, 1.439, 12.26], [10.475, 8.094, 16.369], [7.932, 4.867, 11.684], [6.78, 4.74, 9.358], [0.854, 7.152, 9.047], [9.117, 5.49, 12.587], [7.365, 2.613, 7.722], [5.218, 5.443, 11.216], [4.688, 10.034, 8.064], [3.157, 9.277, 10.248], [1.532, 9.642, 12.408], [0.743, 8.318, 10.184], [5.562, 1.246, 17.103], [10.065, 7.369, 8.044], [2.804, 2.816, 5.444], [7.881, 3.848, 8.639], [4.793, 0.658, 10.873], [8.95, 3.304, 14.886], [1.689, 9.894, 7.454], [1.978, 3.761, 7.72], [0.17, 5.45, 12.11], [7.346, 7.068, 10.559], [3.549, 8.567, 6.174], [7.71, 10.076, 8.111], [3.756, 8.281, 15.7], [1.608, 5.76, 11.42], [2.926, 2.761, 8.589], [8.186, 3.61, 5.425], [1.425, 3.113, 6.335], [5.75, 8.903, 10.032], [7.969, 0.758, 13.663], [6.895, 1.023, 12.457], [7.065, 8.641, 10.894], [9.207, 4.645, 13.963], [7.588, 8.616, 15.546], [1.979, 8.685, 11.198], [9.304, 6.249, 5.681], [7.235, 2.443, 6.099], [7.643, 9.903, 6.5], [7.726, 0.898, 5.809], [8.893, 2.92, 9.632], [2.811, 4.717, 11.893], [0.268, 4.088, 5.765], [0.856, 7.983, 5.866], [8.257, 4.817, 24.522], [9.411, 8.332, 20.969], [1.713, 3.064, 24.146], [9.998, 1.294, 17.48], [8.254, 1.318, 24.518], [0.241, 10.065, 22.761], [9.628, 8.314, 23.048], [4.946, 10.176, 19.17], [9.951, 9.24, 18.575], [0.239, 3.066, 22.759], [1.376, 8.669, 17.928], [1.504, 8.807, 20.462], [8.992, 3.792, 18.541], [2.964, 10.072, 22.563], [10.369, 3.355, 15.658], [1.713, 10.065, 24.149], [1.714, 6.564, 24.142], [6.964, 6.565, 24.15], [6.655, 2.255, 19.759], [2.554, 2.899, 20.482], [4.379, 8.317, 23.045], [3.114, 10.058, 20.307], [3.008, 8.317, 24.515], [8.142, 6.762, 20.521], [7.611, 4.966, 17.53], [3.986, 2.942, 18.931], [6.96, 3.064, 24.147], [1.601, 1.024, 20.701], [8.38, 3.057, 20.356], [0.282, 5.004, 19.152], [0.564, 1.316, 24.575], [4.395, 6.247, 19.092], [3.008, 4.814, 24.513], [9.627, 1.315, 23.047], [10.408, 10.074, 20.364], [5.816, 8.319, 24.575], [5.489, 3.064, 22.757], [4.301, 4.492, 20.94], [6.946, 4.98, 19.745], [9.397, 1.376, 20.796], [8.641, 7.998, 17.374], [2.966, 6.567, 22.559], [4.963, 9.03, 16.522], [5.492, 6.567, 22.76], [4.375, 1.314, 23.047], [0.566, 4.818, 24.572], [4.718, 4.196, 14.606], [8.215, 10.066, 22.564], [6.962, 10.065, 24.147], [9.625, 4.816, 23.048], [8.258, 8.315, 24.52], [5.376, 8.121, 18.704], [0.566, 8.312, 24.573], [2.747, 6.85, 20.309], [4.067, 6.14, 14.153], [3.257, 8.364, 18.67], [2.312, 8.918, 16.046], [4.145, 1.374, 20.839], [9.442, 4.831, 20.882], [8.214, 6.565, 22.564], [0.242, 6.565, 22.753], [5.815, 4.815, 24.572], [2.818, 2.376, 16.377], [1.81, 4.929, 20.515], [4.378, 4.815, 23.043], [5.813, 1.315, 24.573], [2.96, 3.061, 22.56], [3.006, 1.317, 24.523], [6.799, 6.9, 17.62], [8.211, 3.069, 22.563], [4.098, 8.311, 20.966], [5.494, 10.066, 22.754], [8.709, 6.97, 13.073], [0.794, 0.571, 15.082], [0.561, 9.381, 14.336], [9.102, 6.463, 18.734], [1.227, 6.827, 18.936], [9.017, 10.021, 13.613], [2.35, 7.171, 11.799], [6.521, 10.034, 16.378], [0.535, 7.573, 13.916], [5.135, 4.596, 19.352], [5.755, 4.133, 17.458], [1.881, 0.118, 18.322], [8.934, 6.03, 16.216], [2.021, 5.476, 14.516], [1.147, 3.091, 18.94], [7.64, 3.554, 15.817], [0.935, 5.105, 17.16], [3.909, 6.686, 16.044], [1.125, 1.9, 17.059], [7.29, 9.539, 17.885], [5.191, 1.488, 19.156], [3.869, 8.183, 14.088], [5.238, 2.672, 15.663], [6.656, 7.903, 20.167], [8.826, 2.126, 13.817], [0.343, 5.762, 15.443], [7.282, 7.768, 13.861], [5.044, 3.007, 11.868]]}, "structure_after_r2SCAN": {"cell_angstrom": [10.5, 10.5, 30.0], "elements": "O O O Si O O Si Si O O O O O O Si O O Si Si O O O Si O O Si Si Si Si O O O Si Si O O O O O O O O O Si O Si O O O O O O Si Si Si O Si O Si O Si O O Si O Si Si O O O O O O O Hf O O O Hf O O O Hf O O O O Hf Hf Hf O Hf Hf Hf O Hf Hf O Hf O Hf Hf O O O Hf Hf O O O O O Hf O O O Hf O O O Hf Hf O Hf O Hf Hf O O O O O O O O O Hf O O O O O O O O O U O O O O Ti O Ti O O O O O O O O U O Ti O U O O U Ti O", "tags": "0010101110110011100001100000111101010111100011001100110001111111000011002121222112111212221121211121112122122111121222122221211111122211222212121111111111111111111111111111", "positions_angstrom": [[1.993, 1.491, 9.019], [4.124, 2.274, 7.622], [6.997, 0.648, 14.963], [9.264, 4.665, 6.098], [8.311, 9.622, 10.5], [5.684, 2.677, 5.591], [4.544, 9.932, 9.734], [4.182, 4.157, 11.138], [8.165, 1.679, 10.016], [8.797, 4.752, 7.653], [6.676, 8.698, 12.439], [1.168, 5.755, 9.822], [2.145, 7.383, 8.082], [10.11, 0.345, 8.775], [6.749, 5.588, 10.647], [4.642, 1.412, 13.731], [3.598, 3.598, 9.762], [0.971, 0.713, 8.012], [4.201, 2.12, 6.017], [4.209, 0.537, 5.654], [8.827, 8.846, 6.108], [5.933, 6.411, 13.898], [8.601, 0.207, 9.317], [0.707, 1.694, 6.729], [6.186, 9.282, 6.087], [2.077, 8.446, 6.85], [9.853, 7.606, 6.418], [4.667, 9.713, 6.475], [5.255, 1.43, 12.207], [10.356, 7.972, 16.239], [7.898, 4.839, 11.53], [6.734, 4.753, 9.261], [0.854, 7.152, 9.047], [9.058, 5.413, 12.485], [7.365, 2.613, 7.722], [5.189, 5.464, 11.126], [4.688, 10.034, 8.064], [3.174, 9.209, 10.212], [1.545, 9.681, 12.335], [0.737, 8.321, 10.164], [5.432, 1.179, 16.988], [10.065, 7.369, 8.044], [2.804, 2.816, 5.444], [7.881, 3.848, 8.639], [4.701, 0.691, 10.809], [8.826, 3.222, 14.778], [1.689, 9.894, 7.454], [1.978, 3.761, 7.72], [0.132, 5.396, 12.064], [7.331, 7.072, 10.464], [3.549, 8.567, 6.174], [7.71, 10.076, 8.111], [3.621, 8.262, 15.573], [1.58, 5.738, 11.405], [2.926, 2.761, 8.589], [8.186, 3.61, 5.425], [1.425, 3.113, 6.335], [5.773, 8.956, 10.009], [7.882, 0.676, 13.578], [6.81, 0.945, 12.368], [7.068, 8.633, 10.87], [9.095, 4.529, 13.823], [7.456, 8.553, 15.445], [1.982, 8.676, 11.173], [9.304, 6.249, 5.681], [7.235, 2.443, 6.099], [7.643, 9.903, 6.5], [7.726, 0.898, 5.809], [8.887, 2.916, 9.632], [2.812, 4.724, 11.886], [0.268, 4.088, 5.765], [0.856, 7.983, 5.866], [8.05, 4.737, 24.358], [9.222, 8.246, 20.802], [1.506, 2.984, 23.982], [9.891, 1.198, 17.273], [8.048, 1.237, 24.354], [0.034, 9.985, 22.597], [9.421, 8.234, 22.883], [4.765, 10.091, 19.038], [9.778, 9.172, 18.404], [0.032, 2.986, 22.595], [1.22, 8.59, 17.801], [1.309, 8.779, 20.231], [8.829, 3.699, 18.385], [2.757, 9.992, 22.399], [10.228, 3.31, 15.583], [1.506, 9.985, 23.984], [1.507, 6.483, 23.978], [6.757, 6.484, 23.986], [6.486, 2.154, 19.617], [2.374, 2.817, 20.312], [4.172, 8.237, 22.881], [2.939, 9.986, 20.158], [2.801, 8.237, 24.35], [7.97, 6.669, 20.363], [7.474, 4.892, 17.368], [3.827, 2.866, 18.781], [6.753, 2.984, 23.983], [1.418, 0.958, 20.511], [8.195, 2.988, 20.193], [0.118, 4.926, 18.974], [0.358, 1.236, 24.41], [4.24, 6.16, 18.92], [2.801, 4.734, 24.349], [9.42, 1.235, 22.883], [10.193, 9.998, 20.201], [5.609, 8.238, 24.411], [5.282, 2.984, 22.593], [4.113, 4.44, 20.778], [6.782, 4.877, 19.605], [9.208, 1.309, 20.634], [8.481, 7.917, 17.216], [2.759, 6.486, 22.395], [4.822, 9.004, 16.398], [5.285, 6.486, 22.596], [4.168, 1.234, 22.883], [0.36, 4.738, 24.408], [4.54, 4.166, 14.518], [8.008, 9.985, 22.4], [6.756, 9.985, 23.983], [9.418, 4.735, 22.883], [8.051, 8.235, 24.356], [5.224, 8.042, 18.539], [0.36, 8.232, 24.409], [2.604, 6.732, 20.138], [3.902, 6.097, 14.07], [3.099, 8.268, 18.512], [2.172, 8.886, 15.911], [3.963, 1.302, 20.692], [9.264, 4.757, 20.726], [8.007, 6.485, 22.4], [0.035, 6.484, 22.589], [5.608, 4.735, 24.408], [2.729, 2.339, 16.233], [1.622, 4.821, 20.359], [4.172, 4.735, 22.879], [5.606, 1.234, 24.409], [2.754, 2.98, 22.396], [2.799, 1.236, 24.358], [6.628, 6.818, 17.471], [8.004, 2.988, 22.399], [3.894, 8.226, 20.812], [5.287, 9.986, 22.59], [8.648, 6.867, 13.033], [0.738, 0.603, 14.897], [0.5, 9.386, 14.209], [8.916, 6.362, 18.566], [1.05, 6.755, 18.839], [8.943, 9.955, 13.526], [2.317, 7.151, 11.772], [6.384, 10.001, 16.276], [0.466, 7.615, 13.727], [4.978, 4.512, 19.189], [5.596, 4.062, 17.308], [1.739, 0.065, 18.101], [8.713, 5.992, 16.039], [1.887, 5.477, 14.406], [1.001, 3.022, 18.736], [7.486, 3.478, 15.668], [0.767, 5.136, 17.005], [3.762, 6.672, 15.946], [1.012, 1.833, 16.875], [7.122, 9.442, 17.782], [5.021, 1.401, 19.0], [3.775, 8.155, 13.97], [5.049, 2.651, 15.579], [6.47, 7.786, 20.018], [8.746, 2.036, 13.718], [0.164, 5.768, 15.274], [7.182, 7.638, 13.814], [5.067, 3.02, 11.822]]}, "run_times": ["melt and quench of 2 cells with the learned potential PET-MAD, 64 runs (172 atoms): 2,239 to 7,518 s each on 4 vCPUs (AMD EPYC, Intel Xeon).", "r²SCAN relaxation, 127 runs (172 atoms): 419 to 7,161 s each on 16 vCPUs (AMD EPYC, Intel Xeon).", "HSE06 single point, 3 runs (172 atoms): 728 to 854 s each on 16 vCPUs (AMD EPYC)."]}